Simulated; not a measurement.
{"formula": "BaGeB2Se6", "space_group": "P1", "property": "relaxed structure and formation energy", "method": {"name": "r²SCAN", "program": "dft", "known_error": "On compounds other than oxides and halides in our tests, it missed measured formation enthalpies by 0.06 eV per atom and volumes by 1.6% on average. Its competing phases and elements may have used any of our builds. Put on one zero, their energies agreed within 0.13 meV per atom in nine of ten, but about one magnetic run in fifty ended in another state."}, "notes": ["A learned potential took the relaxation's first steps, and DFT finished it. No distortion of lower symmetry was looked for, except any that an order of spins or orbitals brings, so the crystal may be unstable against one.", "The hull is built from a list of measured and predicted phases of these elements, in the same method. Most of those were relaxed by a learned potential and then loosely by DFT, which in a few left the potential's cell as it was.", "A label such as B1 counts that element's sites, in the structure's order.", "Our list of phases has no other structure of this formula, so none was compared.", "The gap in r²SCAN is typically 20 to 30% too narrow, by our tests."], "values": {"formation_energy_eV_per_atom": -0.716, "energy_above_hull_meV_per_atom": 0, "cohesive_energy_eV_per_atom": 4.06, "band_gap_eV": 2.15, "gap_is_direct": false, "least_direct_gap_eV": 2.33, "density_g_per_cm3": 5.02, "volume_Å3_per_atom": 23.35, "magnetic_order": "none", "dimensions_of_bonding": 3, "is_polar": true, "nearest_neighbours_Å": {"B–Se": 2.05, "Ge–Se": 2.35, "Ba–Se": 3.44}, "neighbours": {"Ba": "12 Se at 3.44 to 3.99 Å [BaSe₁₂ cuboctahedron]", "Ge": "4 Se (1 at 2.35, 2 at 2.38 and 1 at 2.40 Å) [GeSe₄ tetrahedron, angles 101 to 116°]", "B1 and B2": "4 Se at 2.05 to 2.10 Å", "Se1": "1 B at 2.07 Å, 1 Ge at 2.35 Å (B–Se–Ge 106°) and 2 Ba at 3.48 and 3.99 Å", "Se2 and Se6": "2 B at 2.05 to 2.09 Å (111 to 114° apart) and 2 Ba at 3.51 to 3.83 Å", "Se3, Se4 and Se5": "1 B at 2.06 to 2.10 Å, 1 Ge at 2.38 to 2.40 Å (B–Se–Ge 105 to 112°) and 2 Ba at 3.44 to 3.82 Å"}, "shortest_distances_of_other_pairs_Å": {"Ba–B": 4.03}, "lowest_mixture_of_other_formulas": [{"formula": "BaGeSe3", "space_group": "P2_1/c", "share_of_atoms": 0.5, "formation_energy_eV_per_atom": -1.222, "structure_is_by_analogy": true}, {"formula": "BSe2", "space_group": "P2_1/c", "share_of_atoms": 0.3, "formation_energy_eV_per_atom": -0.194, "structure_is_from": "the Materials Project"}, {"formula": "BSe", "space_group": "C2/m", "share_of_atoms": 0.2, "formation_energy_eV_per_atom": -0.238, "structure_is_from": "our own calculations"}], "energy_above_that_mixture_meV_per_atom": 0}, "structure": {"cell": {"a": 6.151, "b": 6.289, "c": 6.422, "alpha": 102.78, "beta": 98.16, "gamma": 100.88}, "sites": [["Ba", "1a", 0, 0, 0], ["Ge", "1a", 0.4555, 0.2016, 0.5928], ["B", "1a", 0.185, 0.6051, 0.4301], ["B", "1a", 0.6118, 0.4665, 0.1904], ["Se", "1a", 0.1144, 0.3165, 0.5376], ["Se", "1a", 0.3106, 0.565, 0.1492], ["Se", "1a", 0.3901, 0.8558, 0.6922], ["Se", "1a", 0.5648, 0.1526, 0.2479], ["Se", "1a", 0.7351, 0.4302, 0.8992], ["Se", "1a", 0.8817, 0.7108, 0.3939]], "relaxed_in": "r²SCAN", "before_relaxation": {"source": "a guess, made by putting other elements into another crystal's structure, and relaxing or resizing it with learned potentials", "space_group": "P1", "cell": {"a": 6.136, "b": 6.283, "c": 6.427, "alpha": 102.66, "beta": 98.12, "gamma": 100.8}, "sites": [["Ba", "1a", 0, 0, 0], ["Ge", "1a", 0.4568, 0.1997, 0.5931], ["B", "1a", 0.1837, 0.6034, 0.4306], ["B", "1a", 0.6101, 0.467, 0.191], ["Se", "1a", 0.1142, 0.314, 0.5384], ["Se", "1a", 0.3073, 0.5632, 0.1486], ["Se", "1a", 0.3901, 0.8538, 0.6932], ["Se", "1a", 0.5643, 0.1511, 0.2477], ["Se", "1a", 0.7351, 0.4301, 0.8988], ["Se", "1a", 0.8798, 0.7106, 0.395]]}}, "notes_on_the_results": {"notes": ["Through its 12 Se, Ba shares edges with 6 Ba, 3 Ge and 6 B, and corners with 2 Ge and 4 B. Through its 4 Se, Ge shares edges with 3 Ba, and corners with 2 Ba and 4 B. Through its 4 Se, each B shares edges with 3 Ba, and corners with 2 Ba, 2 Ge and 2 B (B–Se–B 111 to 114°).", "The formation energy is relative to bcc Ba, diamond Ge, α-rhombohedral B and trigonal Se.", "The relaxed crystal is itself among the listed phases, one built by analogy with a form of BaGa₂GeSe₆.", "No moments survive from a start with parallel spins.", "The band gap is indirect, from Γ to a point near k = (0.35, −0.52, 0.42). The least direct gap lies at a point near k = (−0.45, 0.1, 0.37). Here k is in the reciprocal axes of the conventional cell."]}, "run_times": {"relaxation_and_ground_state": ["The learned potential PET-MAD, first guess at the structure, which DFT may not use (10 atoms): 13 s on 4 vCPUs (AMD EPYC).", "r²SCAN single point (10 atoms, 48 k-points, spin-polarised): 24 s on 4 vCPUs (AMD EPYC).", "r²SCAN single point (10 atoms, 180 k-points): 12 s on 16 vCPUs (AMD EPYC).", "r²SCAN relaxation (10 atoms, 48 k-points, 5 steps): 12 s on 16 vCPUs (AMD EPYC).", "r²SCAN single point with band energies (10 atoms, 48 k-points, bands at 190 k-points): 22 s on 16 vCPUs (AMD EPYC).", "r²SCAN single point with band energies, 2 runs (10 atoms, 48 k-points): 18 s (bands at 30 k-points) and 22 s (bands at 52 k-points) on 4 vCPUs (AMD EPYC).", "Together these used 17 vCPU-minutes."]}}